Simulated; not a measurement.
{"material": "NbB on AlN(000-1)", "family": "contacts to nitride semiconductors", "design": {"semiconductor": "AlN", "face": "(000-1)", "contact": "NbB"}, "name": "NbB on AlN(000-1)", "semiconductor": "AlN", "semiconductor_face": "(000-1)", "contact": "NbB", "contact_structure": "relaxed from COD 1511254", "contact_space_group": "Cmcm", "spin": "none, so any magnetic order is left out", "terminating_element": null, "segregated_element": null, "method": "Periodic cells of alternating semiconductor and contact, each with two interfaces and its own orientation of the contact, which takes the strain. The learned potential PET-MAD chose each cell's endings and arrangement. Our DFT code then relaxed all but the semiconductor's middle in r²SCAN (PAW, 480 eV). A barrier joins r²SCAN's Fermi level to the bulk's HSE06 band edges through the electrostatic potential in that middle, with spin–orbit coupling in the valence edge. It is the named face's, and the interface energy is the mean of that face's and the opposite one's. The interface energy is against the bulk semiconductor and the strained contact, whose strain energy is the learned potential's, at the chemical potentials given, which are in the middle of any range that is left free, and against the pure element for any added atoms. That with no reservoir has each cell at the potentials that favour it least, of those that the two crystals allow. A relaxation has settled once its forces are under 0.12 eV/Å and the next step promises under 0.03 eV, or once they are under 0.35 eV/Å and two steps have gained under 0.03 eV.", "check_against_measurements": {"summary": "This method failed its comparison with measurements on such contacts. Against published electron barriers of 13 contacts on GaN and AlN, it was 1.16 eV off (root mean square), though studies of n-type and p-type layers differ by more than that among themselves. Within one study, the difference between two contacts was 1.00 eV off, which is worse than the 0.42 eV of predicting none. AlGaN₂, BN, most compounds and interface energies are unchecked. That comparison came before the search was made to favour stoichiometric faces, and a rerun of most of its cases was still worse than predicting none. The calculated gaps of GaN and AlN are 3.15 and 5.61 eV, against a measured 3.43 (Liu et al., MRS Proceedings) and 6.02 (Physical Review B 82, 075208, 2010). So these values are this method's, and aren't known to be a real contact's.", "properties": {}}, "notes": ["on this polar face the barrier is rough, as the potential's slope in the semiconductor's middle is followed in a straight line to the face", "every interface is clean and at 0 K; the search lets the outer 3 to 4 Å of each crystal mix, which for a reactive metal can take up most or all of the contact, as that may be only 11 Å thick", "the search is short and can miss the lowest arrangement, and the barriers have no image lowering or band bending", "the k-mesh is shifted to leave out the zone's centre, so states at a band's very edge aren't sampled; a negative barrier means that the Fermi level lies in the band, and its size is rough", "VASP supplied the band edges' small steps from the k-mesh to the true extrema, and the spin–orbit shift", "in choosing the cells, any more or less N than a stoichiometric face has was priced at whichever end of the semiconductor's range of chemical potentials favours it least", "the search could add or remove outer atoms, so the element that meets the contact needn't be the one that usually ends this face"], "electron_barrier_eV": 2.07, "hole_barrier_eV": 3.54, "hse06_band_gap_eV": 5.61, "interface_energy_J_per_m2": 3.08, "interface_energy_with_no_reservoir_J_per_m2": 3.34, "values_are": "means over the cells", "cells_without_a_result": 0, "barrier_standard_error_eV": 0.28, "barrier_standard_error_is": "from these cells' scatter", "chemical_potentials_against_the_elements_eV": {"Al": -1.63, "N": -1.63, "Nb": -0.85, "B": -0.85}, "cells": [{"contact_face": "(021)", "contact_strains_percent": [-0.4, -5.8], "area_angstrom2": 66.8, "formula": "Al72B36N72Nb40", "electron_barrier_eV": 1.79, "hole_barrier_eV": 3.82, "interface_energy_J_per_m2": 2.91, "rough_electron_barrier_at_the_opposite_face_eV": 2.8, "k_mesh": [4, 4, 1], "largest_force_eV_per_angstrom": 0.043, "relaxation_settled": true, "thickest_mixed_layer_angstrom": 0.0, "contact_atoms": 76, "contact_atoms_over_3.6_angstrom_from_the_semiconductors": 52, "structure_from_the_learned_potential": {"lattice_angstrom": [[6.212, 0.0, 0.0], [0.0, 10.759, 0.0], [0.013, 2.112, 35.795]], "species": ["B", "B", "B", "B", "B", "B", "B", "B", "Nb", "Nb", "Nb", "Nb", "Nb", "Nb", "Nb", "Nb", "B", "B", "B", "B", "Al", "Al", "Al", "Al", "Al", "Al", "Al", "Al", "N", "N", "N", "N", "N", "N", "N", "N", "Al", "Al", "Al", "Al", "Al", "Al", "Al", "Al", "N", "N", "N", "N", "N", "N", "N", "N", "Al", "Al", "Al", "Al", "Al", "Al", "Al", "Al", "N", "N", "N", "N", "N", "N", "N", "N", "Al", "Al", "Al", "Al", "Al", "Al", "Al", "Al", "N", "N", "N", "N", "N", "N", "N", "N", "Al", "Al", "Al", "Al", "Al", "Al", "Al", "Al", "N", "N", "N", "N", "N", "N", "N", "N", "Al", "Al", "Al", "Al", "Al", "Al", "Al", "Al", "N", "N", "N", "N", "N", "N", "N", "N", "Al", "Al", "Al", "Al", "Al", "Al", "Al", "Al", "N", "N", "N", "N", "N", "N", "N", "N", "Al", "Al", "Al", "Al", "Al", "Al", "Al", "Al", "N", "N", "N", "N", "N", "N", "N", "N", "Al", "Al", "Al", "Al", "Al", "Al", "Al", "Al", "N", "N", "N", "N", "N", "N", "N", "N", "Nb", "Nb", "Nb", "Nb", "Nb", "Nb", "Nb", "Nb", "B", "B", "B", "B", "B", "B", "B", "B", "Nb", "Nb", "Nb", "Nb", "Nb", "Nb", "Nb", "Nb", "B", "B", "B", "B", "B", "B", "B", "B", "Nb", "Nb", "Nb", "Nb", "Nb", "Nb", "Nb", "Nb", "B", "B", "B", "B", "B", "B", "B", "B", "Nb", "Nb", "Nb", "Nb", "Nb", "Nb", "Nb", "Nb"], "cartesian_positions_angstrom": [[1.54, 6.107, -14.744], [4.646, 6.107, -14.744], [6.198, 0.725, -14.637], [3.092, 0.725, -14.637], [4.647, 7.896, -14.103], [1.541, 7.896, -14.103], [6.199, 2.488, -14.016], [3.093, 2.488, -14.016], [3.095, 9.397, -13.083], [6.201, 9.397, -13.083], [4.646, 4.043, -13.043], [1.541, 4.043, -13.043], [6.199, 6.461, -12.995], [3.093, 6.461, -12.995], [4.645, 1.063, -12.797], [1.54, 1.063, -12.797], [4.646, 7.956, -12.403], [1.54, 7.956, -12.403], [6.199, 2.605, -12.282], [3.093, 2.605, -12.282], [3.102, 10.76, -10.361], [6.208, 10.76, -10.362], [4.656, 2.725, -10.292], [1.55, 2.725, -10.292], [6.215, 5.334, -10.277], [3.109, 5.334, -10.277], [4.66, 8.035, -10.265], [1.554, 8.035, -10.265], [4.655, 0.905, -9.756], [1.55, 0.905, -9.756], [3.107, 8.97, -9.706], [6.212, 8.97, -9.706], [1.556, 6.249, -9.644], [4.662, 6.249, -9.644], [6.21, 3.583, -9.605], [3.104, 3.583, -9.605], [1.552, 0.904, -7.787], [4.657, 0.904, -7.787], [3.106, 8.97, -7.773], [6.212, 8.97, -7.773], [1.554, 6.265, -7.734], [4.66, 6.265, -7.734], [6.212, 3.588, -7.712], [3.106, 3.588, -7.712], [3.105, 0.007, -7.21], [6.211, 0.007, -7.21], [4.659, 8.075, -7.191], [1.553, 8.075, -7.191], [4.659, 2.676, -7.163], [1.553, 2.676, -7.163], [3.107, 5.381, -7.146], [6.213, 5.381, -7.146], [0.001, 5.382, -5.25], [1.554, 8.073, -5.275], [0.0, 0.001, -5.282], [1.554, 2.682, -5.26], [3.107, 5.382, -5.25], [4.66, 8.073, -5.275], [3.106, 10.76, -5.282], [4.66, 2.682, -5.26], [4.659, 6.282, -4.679], [6.212, 8.969, -4.693], [4.658, 0.889, -4.688], [6.212, 3.583, -4.681], [1.553, 6.282, -4.679], [3.106, 8.969, -4.693], [1.553, 0.889, -4.688], [3.106, 3.583, -4.681], [4.659, 6.276, -2.781], [6.212, 8.966, -2.781], [4.659, 0.897, -2.781], [6.212, 3.586, -2.781], [1.553, 6.276, -2.781], [3.106, 8.966, -2.781], [1.553, 0.897, -2.781], [3.106, 3.586, -2.781], [0.0, 5.38, -2.193], [1.553, 8.069, -2.193], [0.0, 0.0, -2.193], [1.553, 2.69, -2.193], [3.106, 5.38, -2.193], [4.659, 8.069, -2.193], [3.106, 10.759, -2.193], [4.659, 2.69, -2.193], [0.0, 5.38, -0.294], [1.553, 8.069, -0.294], [0.0, 0.0, -0.294], [1.553, 2.69, -0.294], [3.106, 5.38, -0.294], [4.659, 8.069, -0.294], [3.106, 10.759, -0.294], [4.659, 2.69, -0.294], [4.659, 6.276, 0.294], [6.212, 8.966, 0.294], [4.659, 0.897, 0.294], [6.212, 3.586, 0.294], [1.553, 6.276, 0.294], [3.106, 8.966, 0.294], [1.553, 0.897, 0.294], [3.106, 3.586, 0.294], [4.659, 6.276, 2.193], [6.212, 8.966, 2.193], [4.659, 0.897, 2.193], [6.212, 3.586, 2.193], [1.553, 6.276, 2.193], [3.106, 8.966, 2.193], [1.553, 0.897, 2.193], [3.106, 3.586, 2.193], [0.0, 5.38, 2.781], [1.553, 8.069, 2.781], [0.0, 0.0, 2.781], [1.553, 2.69, 2.781], [3.106, 5.38, 2.781], [4.659, 8.069, 2.781], [3.106, 10.759, 2.781], [4.659, 2.69, 2.781], [0.001, 5.375, 4.671], [1.554, 8.071, 4.665], [0.001, 0.003, 4.664], [1.554, 2.69, 4.672], [3.107, 5.375, 4.671], [4.66, 8.071, 4.665], [3.107, 10.762, 4.664], [4.66, 2.691, 4.672], [4.659, 6.277, 5.273], [6.212, 8.974, 5.278], [4.659, 0.895, 5.291], [6.212, 3.578, 5.3], [1.553, 6.276, 5.273], [3.106, 8.974, 5.277], [1.553, 0.895, 5.291], [3.106, 3.578, 5.3], [4.659, 6.273, 7.148], [1.553, 6.273, 7.148], [3.106, 8.977, 7.149], [6.212, 8.977, 7.149], [4.659, 0.904, 7.166], [1.553, 0.904, 7.166], [6.212, 3.574, 7.19], [3.106, 3.574, 7.19], [1.554, 8.083, 7.756], [4.659, 8.083, 7.756], [0.0, 5.378, 7.766], [3.106, 5.378, 7.766], [3.106, 0.015, 7.812], [6.212, 0.015, 7.812], [4.659, 2.666, 7.83], [1.553, 2.666, 7.83], [1.555, 8.057, 9.611], [4.661, 8.057, 9.611], [3.108, 5.402, 9.636], [0.002, 5.402, 9.636], [3.107, 10.731, 9.668], [0.001, 10.731, 9.668], [1.554, 2.67, 9.71], [4.66, 2.67, 9.71], [1.554, 6.302, 10.208], [4.66, 6.302, 10.208], [3.106, 3.584, 10.24], [6.212, 3.584, 10.24], [3.108, 8.967, 10.302], [0.002, 8.967, 10.302], [1.553, 0.838, 10.477], [4.659, 0.838, 10.477], [1.55, 9.407, 12.09], [4.656, 9.407, 12.09], [3.105, 3.968, 12.29], [-0.0, 3.968, 12.29], [1.552, 6.388, 12.313], [4.658, 6.388, 12.313], [0.004, 1.15, 12.357], [3.11, 1.15, 12.357], [6.208, 7.988, 13.256], [3.102, 7.988, 13.256], [4.658, 2.615, 13.377], [1.552, 2.615, 13.377], [3.103, 9.762, 13.891], [6.209, 9.762, 13.891], [4.659, 4.37, 14.012], [1.553, 4.37, 14.012], [1.551, 0.538, 14.774], [4.657, 0.538, 14.774], [3.104, 5.937, 14.806], [6.21, 5.937, 14.806], [1.55, 8.33, 14.985], [4.656, 8.33, 14.985], [3.104, 2.932, 15.083], [6.21, 2.932, 15.083], [3.104, 9.874, 15.861], [6.209, 9.874, 15.861], [4.657, 4.499, 15.914], [1.551, 4.499, 15.914], [3.105, 0.856, 16.571], [6.21, 0.856, 16.571], [4.658, 6.237, 16.596], [1.552, 6.237, 16.596], [3.105, 7.794, 17.416], [6.211, 7.794, 17.416], [4.657, 2.404, 17.451], [1.552, 2.404, 17.451], [3.105, 4.799, 17.669], [6.211, 4.799, 17.669], [4.658, 10.182, 17.623], [1.552, 10.182, 17.623], [3.104, 0.969, 18.51], [6.21, 0.969, 18.51], [4.658, 6.356, 18.499], [1.552, 6.356, 18.499], [3.105, 2.72, 19.204], [6.211, 2.72, 19.204], [4.658, 8.086, 19.18], [1.553, 8.086, 19.18], [3.105, 9.661, 20.007], [6.211, 9.661, 20.007], [4.658, 4.272, 20.071], [1.552, 4.272, 20.071], [3.106, 6.65, 20.281], [6.212, 6.65, 20.281], [4.658, 1.296, 20.291], [1.553, 1.296, 20.291]]}, "structure_relaxed_in_r2scan": {"lattice_angstrom": [[6.212, 0.0, 0.0], [0.0, 10.759, 0.0], [0.033, 2.011, 35.768]], "species": ["B", "B", "B", "B", "B", "B", "B", "B", "Nb", "Nb", "Nb", "Nb", "Nb", "Nb", "Nb", "Nb", "B", "B", "B", "B", "Al", "Al", "Al", "Al", "Al", "Al", "Al", "Al", "N", "N", "N", "N", "N", "N", "N", "N", "Al", "Al", "Al", "Al", "Al", "Al", "Al", "Al", "N", "N", "N", "N", "N", "N", "N", "N", "Al", "Al", "Al", "Al", "Al", "Al", "Al", "Al", "N", "N", "N", "N", "N", "N", "N", "N", "Al", "Al", "Al", "Al", "Al", "Al", "Al", "Al", "N", "N", "N", "N", "N", "N", "N", "N", "Al", "Al", "Al", "Al", "Al", "Al", "Al", "Al", "N", "N", "N", "N", "N", "N", "N", "N", "Al", "Al", "Al", "Al", "Al", "Al", "Al", "Al", "N", "N", "N", "N", "N", "N", "N", "N", "Al", "Al", "Al", "Al", "Al", "Al", "Al", "Al", "N", "N", "N", "N", "N", "N", "N", "N", "Al", "Al", "Al", "Al", "Al", "Al", "Al", "Al", "N", "N", "N", "N", "N", "N", "N", "N", "Al", "Al", "Al", "Al", "Al", "Al", "Al", "Al", "N", "N", "N", "N", "N", "N", "N", "N", "Nb", "Nb", "Nb", "Nb", "Nb", "Nb", "Nb", "Nb", "B", "B", "B", "B", "B", "B", "B", "B", "Nb", "Nb", "Nb", "Nb", "Nb", "Nb", "Nb", "Nb", "B", "B", "B", "B", "B", "B", "B", "B", "Nb", "Nb", "Nb", "Nb", "Nb", "Nb", "Nb", "Nb", "B", "B", "B", "B", "B", "B", "B", "B", "Nb", "Nb", "Nb", "Nb", "Nb", "Nb", "Nb", "Nb"], "cartesian_positions_angstrom": [[1.519, 6.146, -14.72], [4.625, 6.146, -14.72], [6.178, 0.762, -14.626], [3.073, 0.762, -14.626], [4.624, 7.905, -14.1], [1.519, 7.905, -14.1], [6.178, 2.48, -14.004], [3.072, 2.48, -14.004], [3.073, 9.421, -13.079], [6.179, 9.421, -13.079], [4.622, 4.048, -13.052], [1.516, 4.048, -13.052], [6.178, 6.496, -12.983], [3.072, 6.496, -12.983], [4.627, 1.11, -12.798], [1.521, 1.11, -12.798], [4.628, 7.987, -12.411], [1.523, 7.987, -12.411], [6.177, 2.636, -12.25], [3.071, 2.636, -12.25], [3.099, 10.754, -10.348], [6.205, 10.754, -10.348], [4.662, 2.705, -10.28], [1.556, 2.705, -10.28], [6.224, 5.325, -10.286], [3.118, 5.325, -10.286], [4.659, 8.039, -10.276], [1.553, 8.039, -10.276], [4.652, 0.896, -9.725], [1.547, 0.897, -9.725], [3.105, 8.968, -9.691], [6.211, 8.968, -9.691], [1.564, 6.254, -9.641], [4.67, 6.254, -9.641], [6.216, 3.571, -9.607], [3.11, 3.571, -9.607], [1.552, 0.898, -7.796], [4.658, 0.898, -7.796], [3.106, 8.968, -7.787], [6.212, 8.968, -7.787], [1.558, 6.268, -7.752], [4.664, 6.268, -7.752], [6.215, 3.584, -7.729], [3.109, 3.584, -7.729], [3.105, 0.004, -7.197], [6.211, 0.004, -7.197], [4.66, 8.074, -7.18], [1.554, 8.074, -7.18], [4.662, 2.676, -7.158], [1.556, 2.676, -7.158], [3.111, 5.377, -7.146], [6.217, 5.377, -7.146], [0.002, 5.381, -5.26], [1.554, 8.072, -5.28], [0.0, -0.0, -5.287], [1.554, 2.682, -5.266], [3.108, 5.381, -5.26], [4.66, 8.072, -5.28], [3.106, 10.759, -5.287], [4.66, 2.682, -5.266], [4.661, 6.281, -4.673], [6.212, 8.969, -4.684], [4.659, 0.89, -4.68], [6.213, 3.584, -4.675], [1.555, 6.281, -4.673], [3.107, 8.969, -4.684], [1.553, 0.89, -4.68], [3.107, 3.584, -4.675], [4.659, 6.276, -2.781], [6.212, 8.966, -2.781], [4.659, 0.897, -2.781], [6.212, 3.586, -2.781], [1.553, 6.276, -2.781], [3.106, 8.966, -2.781], [1.553, 0.897, -2.781], [3.106, 3.586, -2.781], [0.0, 5.38, -2.193], [1.553, 8.069, -2.193], [0.0, 0.0, -2.193], [1.553, 2.69, -2.193], [3.106, 5.38, -2.193], [4.659, 8.069, -2.193], [3.106, 10.759, -2.193], [4.659, 2.69, -2.193], [0.0, 5.38, -0.294], [1.553, 8.069, -0.294], [0.0, 0.0, -0.294], [1.553, 2.69, -0.294], [3.106, 5.38, -0.294], [4.659, 8.069, -0.294], [3.106, 10.759, -0.294], [4.659, 2.69, -0.294], [4.659, 6.276, 0.294], [6.212, 8.966, 0.294], [4.659, 0.897, 0.294], [6.212, 3.586, 0.294], [1.553, 6.276, 0.294], [3.106, 8.966, 0.294], [1.553, 0.897, 0.294], [3.106, 3.586, 0.294], [4.659, 6.276, 2.193], [6.212, 8.966, 2.193], [4.659, 0.897, 2.193], [6.212, 3.586, 2.193], [1.553, 6.276, 2.193], [3.106, 8.966, 2.193], [1.553, 0.897, 2.193], [3.106, 3.586, 2.193], [0.0, 5.38, 2.781], [1.553, 8.069, 2.781], [0.0, 0.0, 2.781], [1.553, 2.69, 2.781], [3.106, 5.38, 2.781], [4.659, 8.069, 2.781], [3.106, 10.759, 2.781], [4.659, 2.69, 2.781], [0.0, 5.379, 4.682], [1.553, 8.074, 4.676], [-0.0, 0.006, 4.673], [1.553, 2.694, 4.682], [3.106, 5.379, 4.682], [4.659, 8.074, 4.676], [3.106, 10.765, 4.673], [4.659, 2.694, 4.682], [4.659, 6.282, 5.263], [6.212, 8.978, 5.267], [4.659, 0.899, 5.278], [6.212, 3.584, 5.287], [1.553, 6.282, 5.263], [3.106, 8.978, 5.267], [1.553, 0.899, 5.278], [3.106, 3.584, 5.287], [4.659, 6.277, 7.158], [1.553, 6.277, 7.158], [3.106, 8.984, 7.159], [6.212, 8.984, 7.159], [4.659, 0.909, 7.171], [1.553, 0.909, 7.171], [6.212, 3.582, 7.197], [3.106, 3.582, 7.197], [1.553, 8.088, 7.732], [4.659, 8.088, 7.732], [0.0, 5.384, 7.739], [3.106, 5.384, 7.739], [3.106, 0.02, 7.788], [6.212, 0.02, 7.788], [4.659, 2.674, 7.797], [1.553, 2.674, 7.797], [1.553, 8.06, 9.611], [4.659, 8.06, 9.611], [3.106, 5.415, 9.644], [0.0, 5.415, 9.644], [3.106, 10.75, 9.679], [-0.0, 10.75, 9.679], [1.553, 2.666, 9.71], [4.659, 2.666, 9.71], [1.553, 6.304, 10.171], [4.659, 6.304, 10.171], [3.106, 3.59, 10.2], [6.212, 3.59, 10.2], [3.106, 8.981, 10.259], [-0.0, 8.981, 10.259], [1.553, 0.857, 10.424], [4.659, 0.857, 10.424], [1.551, 9.369, 12.111], [4.657, 9.369, 12.111], [3.105, 3.976, 12.266], [-0.001, 3.976, 12.265], [1.553, 6.412, 12.337], [4.659, 6.412, 12.337], [-0.0, 1.141, 12.39], [3.106, 1.141, 12.39], [6.211, 7.98, 13.286], [3.105, 7.98, 13.286], [4.658, 2.603, 13.379], [1.552, 2.603, 13.379], [3.105, 9.726, 13.916], [6.211, 9.726, 13.916], [4.658, 4.349, 13.999], [1.552, 4.349, 13.999], [1.552, 0.509, 14.774], [4.658, 0.509, 14.774], [3.105, 5.898, 14.805], [6.211, 5.898, 14.805], [1.552, 8.306, 14.989], [4.658, 8.306, 14.989], [3.105, 2.908, 15.063], [6.211, 2.908, 15.063], [3.105, 9.855, 15.857], [6.211, 9.855, 15.857], [4.658, 4.48, 15.895], [1.552, 4.48, 15.895], [3.105, 0.827, 16.553], [6.211, 0.827, 16.553], [4.658, 6.201, 16.578], [1.552, 6.201, 16.578], [3.105, 7.746, 17.41], [6.211, 7.746, 17.41], [4.658, 2.362, 17.447], [1.552, 2.362, 17.447], [3.105, 4.763, 17.638], [6.211, 4.763, 17.638], [4.658, 10.153, 17.604], [1.552, 10.153, 17.604], [3.105, 0.927, 18.499], [6.211, 0.927, 18.499], [4.658, 6.312, 18.487], [1.552, 6.312, 18.487], [3.105, 2.661, 19.195], [6.211, 2.661, 19.194], [4.658, 8.029, 19.171], [1.552, 8.029, 19.171], [3.105, 9.597, 20.001], [6.211, 9.597, 20.001], [4.658, 4.209, 20.075], [1.552, 4.209, 20.075], [3.105, 6.608, 20.255], [6.211, 6.608, 20.255], [4.658, 1.249, 20.268], [1.553, 1.249, 20.268]]}}, {"contact_face": "(111)", "contact_strains_percent": [-0.7, -5.0], "area_angstrom2": 58.5, "formula": "Al63B35N63Nb36", "electron_barrier_eV": 2.36, "hole_barrier_eV": 3.25, "interface_energy_J_per_m2": 3.24, "rough_electron_barrier_at_the_opposite_face_eV": 2.28, "k_mesh": [6, 4, 1], "largest_force_eV_per_angstrom": 0.042, "relaxation_settled": true, "thickest_mixed_layer_angstrom": 0.0, "contact_atoms": 71, "contact_atoms_over_3.6_angstrom_from_the_semiconductors": 48, "structure_from_the_learned_potential": {"lattice_angstrom": [[4.659, 2.69, 0.0], [-7.765, 8.069, 0.0], [1.995, 0.453, 36.277]], "species": ["B", "B", "B", "Nb", "Nb", "Nb", "Nb", "Nb", "Nb", "B", "B", "B", "B", "Nb", "Nb", "B", "Nb", "B", "Nb", "Nb", "Nb", "B", "B", "B", "Al", "Al", "Al", "Al", "Al", "Al", "Al", "N", "N", "N", "N", "N", "N", "N", "Al", "Al", "Al", "Al", "Al", "Al", "Al", "N", "N", "N", "N", "N", "N", "N", "Al", "Al", "Al", "Al", "Al", "Al", "Al", "N", "N", "N", "N", "N", "N", "N", "Al", "Al", "Al", "Al", "Al", "Al", "Al", "N", "N", "N", "N", "N", "N", "N", "Al", "Al", "Al", "Al", "Al", "Al", "Al", "N", "N", "N", "N", "N", "N", "N", "Al", "Al", "Al", "Al", "Al", "Al", "Al", "N", "N", "N", "N", "N", "N", "N", "Al", "Al", "Al", "Al", "Al", "Al", "Al", "N", "N", "N", "N", "N", "N", "N", "Al", "Al", "Al", "Al", "Al", "Al", "Al", "N", "N", "N", "N", "N", "N", "N", "Al", "Al", "Al", "Al", "Al", "Al", "Al", "N", "N", "N", "N", "N", "N", "N", "B", "B", "Nb", "Nb", "Nb", "Nb", "Nb", "Nb", "B", "B", "B", "B", "B", "B", "Nb", "Nb", "Nb", "Nb", "Nb", "Nb", "B", "B", "B", "B", "B", "B", "Nb", "Nb", "Nb", "Nb", "Nb", "Nb", "B", "B", "B", "B", "B", "B", "Nb", "Nb", "Nb", "Nb", "Nb", "Nb", "B", "B", "B"], "cartesian_positions_angstrom": [[0.719, 1.573, -15.375], [-2.912, 7.848, -15.36], [1.234, 6.066, -15.341], [-4.72, 9.371, -15.18], [-0.578, 7.589, -15.162], [-1.095, 3.103, -15.143], [1.594, 3.805, -14.728], [-6.683, 7.366, -14.721], [-2.562, 5.581, -14.714], [-0.726, 0.819, -14.607], [-4.371, 7.101, -14.522], [-0.222, 5.337, -14.519], [-0.982, 6.436, -13.022], [0.788, 1.659, -12.996], [-2.804, 7.973, -12.969], [-5.14, 8.236, -12.914], [1.334, 6.17, -12.89], [-1.529, 2.001, -12.86], [3.492, 2.381, -12.62], [-0.597, 4.162, -12.523], [-4.76, 6.0, -12.424], [-2.451, 5.64, -12.412], [1.687, 3.82, -12.396], [-6.636, 7.458, -12.364], [-4.645, 8.133, -10.365], [-1.6, 2.614, -10.351], [1.556, 2.73, -10.301], [-2.997, 5.352, -10.279], [-1.629, 8.056, -10.247], [-0.009, 5.447, -10.192], [-7.651, 8.047, -10.205], [-4.646, 6.273, -9.838], [-0.058, 3.593, -9.75], [3.145, 3.559, -9.689], [-3.084, 3.567, -9.658], [1.602, 0.936, -9.648], [-1.544, 6.307, -9.588], [-3.124, 8.953, -9.6], [-4.658, 6.278, -7.783], [-0.018, 3.583, -7.767], [3.116, 3.58, -7.752], [1.568, 0.907, -7.731], [-3.099, 3.58, -7.731], [-1.553, 6.285, -7.704], [-3.113, 8.961, -7.706], [1.547, 2.704, -7.193], [-3.12, 5.38, -7.186], [-1.549, 2.682, -7.18], [0.003, 5.368, -7.181], [-1.538, 8.084, -7.173], [-4.661, 8.051, -7.171], [0.007, 0.006, -7.174], [-4.66, 8.062, -5.257], [-3.112, 5.38, -5.264], [-1.545, 8.075, -5.258], [-1.55, 2.687, -5.262], [0.003, 5.373, -5.262], [0.002, 0.004, -5.26], [1.552, 2.695, -5.268], [1.555, 0.9, -4.692], [-4.657, 6.275, -4.679], [-3.106, 8.966, -4.692], [-3.105, 3.585, -4.694], [-1.553, 6.275, -4.698], [3.105, 3.586, -4.689], [-0.0, 3.584, -4.687], [1.553, 0.897, -2.781], [-4.659, 6.276, -2.781], [-3.106, 8.966, -2.781], [-3.106, 3.586, -2.781], [-1.553, 6.276, -2.781], [3.106, 3.586, -2.781], [0.0, 3.586, -2.781], [-4.659, 8.069, -2.193], [-3.106, 5.38, -2.193], [-1.553, 8.069, -2.193], [-1.553, 2.69, -2.193], [0.0, 5.38, -2.193], [0.0, 0.0, -2.193], [1.553, 2.69, -2.193], [-4.659, 8.069, -0.294], [-3.106, 5.38, -0.294], [-1.553, 8.069, -0.294], [-1.553, 2.69, -0.294], [0.0, 5.38, -0.294], [0.0, 0.0, -0.294], [1.553, 2.69, -0.294], [1.553, 0.897, 0.294], [-4.659, 6.276, 0.294], [-3.106, 8.966, 0.294], [-3.106, 3.586, 0.294], [-1.553, 6.276, 0.294], [3.106, 3.586, 0.294], [0.0, 3.586, 0.294], [1.553, 0.897, 2.193], [-4.659, 6.276, 2.193], [-3.106, 8.966, 2.193], [-3.106, 3.586, 2.193], [-1.553, 6.276, 2.193], [3.106, 3.586, 2.193], [0.0, 3.586, 2.193], [-4.659, 8.069, 2.781], [-3.106, 5.38, 2.781], [-1.553, 8.069, 2.781], [-1.553, 2.69, 2.781], [0.0, 5.38, 2.781], [0.0, 0.0, 2.781], [1.553, 2.69, 2.781], [-4.661, 8.069, 4.673], [-3.106, 5.378, 4.67], [-1.553, 8.072, 4.667], [-1.553, 2.691, 4.671], [0.003, 5.382, 4.674], [0.004, -0.002, 4.671], [1.554, 2.686, 4.669], [1.552, 0.894, 5.299], [-4.661, 6.276, 5.287], [-3.108, 8.962, 5.289], [-3.104, 3.589, 5.291], [-1.557, 6.283, 5.273], [3.109, 3.581, 5.272], [0.004, 3.584, 5.274], [3.108, 3.581, 7.144], [-1.562, 6.286, 7.147], [0.001, 3.585, 7.154], [-3.116, 8.955, 7.168], [-4.651, 6.281, 7.168], [-3.103, 3.588, 7.184], [-6.21, 8.966, 7.19], [-0.027, 5.385, 7.749], [-1.539, 2.667, 7.763], [-3.116, 10.741, 7.795], [1.566, 2.703, 7.793], [-3.097, 5.397, 7.797], [-1.551, 8.079, 7.804], [-4.661, 8.06, 7.814], [-0.035, 5.365, 9.61], [-1.514, 2.69, 9.638], [-3.103, 10.705, 9.651], [-1.501, 8.139, 9.661], [1.538, 2.736, 9.665], [-3.106, 5.365, 9.68], [-4.677, 8.046, 9.701], [-3.118, 3.546, 10.103], [1.533, 0.914, 10.217], [-0.014, 3.607, 10.244], [-1.55, 6.333, 10.352], [3.149, 3.571, 10.359], [-4.609, 6.266, 10.363], [-3.148, 8.937, 10.374], [-1.05, 6.023, 11.861], [3.133, 4.142, 11.871], [-2.708, 7.547, 12.107], [1.438, 5.799, 12.125], [1.007, 1.139, 12.203], [-0.49, 3.684, 12.52], [-4.103, 9.982, 12.543], [-4.71, 5.61, 12.554], [-2.396, 5.26, 12.803], [1.761, 3.492, 12.841], [-6.563, 7.025, 12.979], [-3.139, 6.354, 14.156], [1.015, 4.551, 14.166], [-7.276, 8.112, 14.227], [-0.789, 6.093, 14.308], [-1.288, 1.605, 14.322], [-4.934, 7.874, 14.36], [-2.758, 4.079, 14.812], [1.381, 2.278, 14.834], [-2.259, 8.521, 14.863], [-0.432, 3.82, 15.005], [-4.577, 5.607, 15.019], [-4.069, 10.088, 15.022], [-5.316, 6.695, 16.416], [-1.169, 4.91, 16.404], [2.965, 3.118, 16.414], [-2.983, 6.435, 16.598], [1.159, 4.652, 16.591], [-7.131, 8.23, 16.61], [-4.451, 8.91, 17.08], [-0.299, 7.113, 17.077], [-0.821, 2.639, 17.071], [-2.114, 8.651, 17.276], [-2.627, 4.17, 17.26], [1.508, 2.384, 17.262], [-2.852, 9.737, 18.657], [-3.367, 5.257, 18.66], [0.773, 3.471, 18.662], [-5.178, 6.787, 18.844], [-1.037, 4.999, 18.846], [3.101, 3.209, 18.846], [1.124, 1.193, 19.308], [-2.495, 7.463, 19.321], [1.647, 5.679, 19.327], [-4.307, 9.004, 19.493], [-0.164, 7.215, 19.504], [-0.681, 2.74, 19.5]]}, "structure_relaxed_in_r2scan": {"lattice_angstrom": [[4.659, 2.69, 0.0], [-7.765, 8.069, 0.0], [2.038, 0.415, 36.254]], "species": ["B", "B", "B", "Nb", "Nb", "Nb", "Nb", "Nb", "Nb", "B", "B", "B", "B", "Nb", "Nb", "B", "Nb", "B", "Nb", "Nb", "Nb", "B", "B", "B", "Al", "Al", "Al", "Al", "Al", "Al", "Al", "N", "N", "N", "N", "N", "N", "N", "Al", "Al", "Al", "Al", "Al", "Al", "Al", "N", "N", "N", "N", "N", "N", "N", "Al", "Al", "Al", "Al", "Al", "Al", "Al", "N", "N", "N", "N", "N", "N", "N", "Al", "Al", "Al", "Al", "Al", "Al", "Al", "N", "N", "N", "N", "N", "N", "N", "Al", "Al", "Al", "Al", "Al", "Al", "Al", "N", "N", "N", "N", "N", "N", "N", "Al", "Al", "Al", "Al", "Al", "Al", "Al", "N", "N", "N", "N", "N", "N", "N", "Al", "Al", "Al", "Al", "Al", "Al", "Al", "N", "N", "N", "N", "N", "N", "N", "Al", "Al", "Al", "Al", "Al", "Al", "Al", "N", "N", "N", "N", "N", "N", "N", "Al", "Al", "Al", "Al", "Al", "Al", "Al", "N", "N", "N", "N", "N", "N", "N", "B", "B", "Nb", "Nb", "Nb", "Nb", "Nb", "Nb", "B", "B", "B", "B", "B", "B", "Nb", "Nb", "Nb", "Nb", "Nb", "Nb", "B", "B", "B", "B", "B", "B", "Nb", "Nb", "Nb", "Nb", "Nb", "Nb", "B", "B", "B", "B", "B", "B", "Nb", "Nb", "Nb", "Nb", "Nb", "Nb", "B", "B", "B"], "cartesian_positions_angstrom": [[0.716, 1.585, -15.381], [-2.911, 7.86, -15.339], [1.228, 6.078, -15.327], [-4.73, 9.373, -15.179], [-0.583, 7.596, -15.156], [-1.1, 3.108, -15.144], [1.605, 3.82, -14.716], [-6.659, 7.382, -14.71], [-2.548, 5.592, -14.71], [-0.712, 0.796, -14.643], [-4.347, 7.091, -14.567], [-0.21, 5.334, -14.548], [-1.0, 6.479, -12.957], [0.768, 1.683, -13.029], [-2.82, 7.993, -12.967], [-5.164, 8.303, -12.821], [1.313, 6.184, -12.897], [-1.545, 2.04, -12.793], [3.498, 2.427, -12.643], [-0.609, 4.185, -12.543], [-4.75, 6.032, -12.469], [-2.444, 5.641, -12.406], [1.678, 3.828, -12.391], [-6.653, 7.466, -12.339], [-4.639, 8.121, -10.399], [-1.6, 2.623, -10.343], [1.563, 2.738, -10.298], [-2.996, 5.352, -10.288], [-1.637, 8.042, -10.248], [-0.001, 5.461, -10.214], [-7.656, 8.051, -10.22], [-4.652, 6.256, -9.809], [-0.05, 3.596, -9.736], [3.144, 3.569, -9.662], [-3.082, 3.575, -9.632], [1.606, 0.936, -9.655], [-1.54, 6.299, -9.572], [-3.126, 8.962, -9.597], [-4.659, 6.274, -7.822], [-0.02, 3.584, -7.79], [3.115, 3.582, -7.761], [1.571, 0.904, -7.761], [-3.101, 3.582, -7.742], [-1.553, 6.282, -7.713], [-3.115, 8.958, -7.728], [1.544, 2.701, -7.187], [-3.122, 5.382, -7.175], [-1.549, 2.685, -7.169], [0.003, 5.366, -7.166], [-1.539, 8.083, -7.165], [-4.662, 8.048, -7.17], [0.009, 0.004, -7.168], [-4.661, 8.06, -5.27], [-3.116, 5.381, -5.271], [-1.545, 8.076, -5.268], [-1.55, 2.688, -5.268], [0.002, 5.372, -5.266], [0.002, 0.002, -5.269], [1.55, 2.692, -5.278], [1.555, 0.899, -4.684], [-4.658, 6.276, -4.67], [-3.107, 8.965, -4.685], [-3.106, 3.586, -4.684], [-1.554, 6.276, -4.689], [3.104, 3.585, -4.683], [0.0, 3.583, -4.678], [1.553, 0.897, -2.781], [-4.659, 6.276, -2.781], [-3.106, 8.966, -2.781], [-3.106, 3.586, -2.781], [-1.553, 6.276, -2.781], [3.106, 3.586, -2.781], [0.0, 3.586, -2.781], [-4.659, 8.069, -2.193], [-3.106, 5.38, -2.193], [-1.553, 8.069, -2.193], [-1.553, 2.69, -2.193], [0.0, 5.38, -2.193], [0.0, 0.0, -2.193], [1.553, 2.69, -2.193], [-4.659, 8.069, -0.294], [-3.106, 5.38, -0.294], [-1.553, 8.069, -0.294], [-1.553, 2.69, -0.294], [0.0, 5.38, -0.294], [0.0, 0.0, -0.294], [1.553, 2.69, -0.294], [1.553, 0.897, 0.294], [-4.659, 6.276, 0.294], [-3.106, 8.966, 0.294], [-3.106, 3.586, 0.294], [-1.553, 6.276, 0.294], [3.106, 3.586, 0.294], [0.0, 3.586, 0.294], [1.553, 0.897, 2.193], [-4.659, 6.276, 2.193], [-3.106, 8.966, 2.193], [-3.106, 3.586, 2.193], [-1.553, 6.276, 2.193], [3.106, 3.586, 2.193], [0.0, 3.586, 2.193], [-4.659, 8.069, 2.781], [-3.106, 5.38, 2.781], [-1.553, 8.069, 2.781], [-1.553, 2.69, 2.781], [0.0, 5.38, 2.781], [0.0, 0.0, 2.781], [1.553, 2.69, 2.781], [-4.664, 8.072, 4.685], [-3.11, 5.382, 4.678], [-1.557, 8.076, 4.676], [-1.555, 2.694, 4.684], [0.0, 5.384, 4.685], [0.0, 0.0, 4.682], [1.551, 2.688, 4.681], [1.549, 0.897, 5.285], [-4.663, 6.278, 5.273], [-3.11, 8.965, 5.279], [-3.107, 3.596, 5.272], [-1.561, 6.287, 5.257], [3.106, 3.583, 5.259], [0.002, 3.588, 5.262], [3.103, 3.586, 7.153], [-1.566, 6.291, 7.147], [-0.003, 3.589, 7.165], [-3.118, 8.96, 7.18], [-4.653, 6.283, 7.172], [-3.106, 3.597, 7.184], [-6.217, 8.971, 7.198], [-0.029, 5.396, 7.711], [-1.551, 2.678, 7.725], [-3.12, 10.748, 7.774], [1.56, 2.705, 7.764], [-3.098, 5.404, 7.774], [-1.55, 8.08, 7.777], [-4.668, 8.062, 7.782], [-0.04, 5.375, 9.598], [-1.532, 2.702, 9.637], [-3.121, 10.712, 9.664], [-1.501, 8.138, 9.66], [1.526, 2.754, 9.675], [-3.104, 5.362, 9.693], [-4.675, 8.052, 9.698], [-3.136, 3.551, 10.083], [1.534, 0.92, 10.19], [-0.034, 3.626, 10.162], [-1.55, 6.33, 10.321], [3.137, 3.602, 10.284], [-4.607, 6.273, 10.329], [-3.137, 8.926, 10.301], [-1.07, 6.026, 11.841], [3.168, 4.136, 11.818], [-2.714, 7.546, 12.109], [1.444, 5.776, 12.142], [1.004, 1.121, 12.182], [-0.492, 3.673, 12.49], [-4.102, 9.933, 12.655], [-4.71, 5.618, 12.546], [-2.384, 5.242, 12.785], [1.785, 3.45, 12.806], [-6.554, 7.019, 12.969], [-3.124, 6.323, 14.158], [1.031, 4.518, 14.151], [-7.261, 8.092, 14.232], [-0.77, 6.06, 14.303], [-1.276, 1.563, 14.323], [-4.919, 7.846, 14.363], [-2.737, 4.052, 14.808], [1.395, 2.259, 14.828], [-2.232, 8.504, 14.855], [-0.408, 3.795, 14.987], [-4.552, 5.579, 15.012], [-4.046, 10.066, 15.047], [-5.292, 6.662, 16.418], [-1.143, 4.878, 16.394], [2.988, 3.083, 16.409], [-2.96, 6.4, 16.588], [1.184, 4.618, 16.582], [-7.101, 8.198, 16.602], [-4.419, 8.88, 17.069], [-0.27, 7.08, 17.059], [-0.79, 2.616, 17.054], [-2.076, 8.619, 17.26], [-2.594, 4.143, 17.24], [1.54, 2.356, 17.244], [-2.818, 9.702, 18.652], [-3.336, 5.223, 18.656], [0.805, 3.437, 18.652], [-5.146, 6.754, 18.839], [-1.006, 4.966, 18.833], [3.136, 3.176, 18.834], [1.164, 1.161, 19.287], [-2.453, 7.43, 19.302], [1.69, 5.643, 19.31], [-4.262, 8.97, 19.47], [-0.12, 7.183, 19.479], [-0.636, 2.705, 19.474]]}}], "notes_on_the_results": {"notes": ["the search could add or remove atoms at the chemical potentials given, as if from a reservoir, and the interface energy includes what that gained; had the two crystals been their only source, with pure elements left over, the same cells would give 3.34 J/m², or less if those elements reacted in turn"]}, "run_times": ["structure search with the learned potential PET-MAD, 4 runs (197 to 253 atoms): 942 to 1,193 s each on 16 vCPUs (AMD EPYC).", "r²SCAN relaxation in our DFT code, 2 runs (197 to 220 atoms): 349 to 707 s each on 16 vCPUs (Intel Xeon).", "r²SCAN single point in our DFT code (220 atoms): 1,539 s on 16 vCPUs (Intel Xeon).", "r²SCAN single point in our DFT code (197 atoms): 470 s on 16 vCPUs (Intel Xeon)."]}